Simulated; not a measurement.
{"formula": "Zr2Co", "space_group": "I4/mcm", "property": "relaxed structure and ground state", "method": {"name": "BLYP", "program": "dft", "in_general": "The crystal is relaxed with density functional theory in a plane-wave PAW code, using BLYP, a GGA functional, with spin. DFT starts from a learned potential's guess (PET-MAD or PET-OMat) where that lies near the starting structure, and from the starting structure too where the guess goes far. A few collinear magnetic orders are tried wherever a moment survives, and the relaxation keeps the starting symmetry unless such an order lowers it. All this is at 0 K, for perfectly ordered crystals, without zero-point energy, spin–orbit coupling, a Hubbard U or long-range dispersion forces."}, "structure": {"cell": {"a": 6.374, "c": 5.671}, "sites": [["Zr", "8h", 0.175, 0.675, 0], ["Co", "4a", 0, 0, 0.25]], "relaxed_in": "BLYP", "starting_structure": "a measured one from the Crystallography Open Database", "before_relaxation": {"space_group": "I4/mcm", "cell": {"a": 6.364, "c": 5.518}, "sites": [["Zr", "8h", 0.1704, 0.6704, 0], ["Co", "4a", 0, 0, 0.25]]}}, "values": {"volume_Å3_per_atom": 19.2, "density_g_per_cm3": 6.96, "formation_energy_eV_per_atom": -0.304, "band_gap_eV": 0.0, "magnetic_order": "none"}, "measured": ["Measured at an unlisted temperature: a = 6.364 Å and c = 5.518 Å (Havinga et al., Journal of the Less-Common Metals 27, 169, 1972; COD 1524514). The relaxed volume is 3.1% larger. In the measured cell, the relaxed fractional coordinates put every atom within 0.05 Å of its measured place."], "notes_on_the_results": {"notes": ["Relaxed Zr₂Co: space group I4/mcm, 6 atoms in the primitive cell, 19.20 Å³ per atom, 6.96 g/cm³", "Neighbours: Zr has 4 Co at 2.75 Å and 11 Zr at 3.14 to 3.61 Å. Co has 8 Zr at 2.75 Å and 2 Co at 2.84 Å.", "Formation energy: −0.304 eV per atom, from hcp Zr (space group P6_3/mmc) and ferromagnetic hcp Co (space group P6_3/mmc).", "Magnetism: no moments. No lower state came from starting with parallel or opposed spins.", "Band gap (BLYP): none, so it is a metal. The density of states at the Fermi level, averaged over about 0.1 eV, is 1.20 per eV per atom."]}, "run_times": {"this_calculation": ["BLYP single point, 10 runs: from 4 s (6 atoms, 5×5×5 k-mesh, spin-polarised) to 13 s (12 atoms, 128 k-points, spin-polarised, light settings) on 4 vCPUs, summing to 73 s.", "BLYP single point (12 atoms, 128 k-points, spin-polarised, light settings): 11 s on 16 vCPUs (Intel Xeon).", "BLYP relaxation (6 atoms, 7×7×7 k-mesh, 6 steps): 7 s on 4 vCPUs (AMD EPYC).", "BLYP single point with band energies (6 atoms, 360 k-points, bands at 197 k-points): 20 s on 4 vCPUs (Intel Xeon).", "Together these used 9.6 vCPU-minutes."]}}